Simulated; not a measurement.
{"formula": "CsLiMgS2", "space_group": "C2/m", "property": "relaxed structure and formation energy", "method": {"name": "r²SCAN+rVV10", "program": "dft"}, "notes": ["A learned potential took the relaxation's first steps, and DFT finished it. No distortion of lower symmetry was looked for, except any that an order of spins or orbitals brings, so the crystal may be unstable against one.", "The hull is built from a list of measured and predicted phases of these elements, in the same method. Most of those were relaxed by a learned potential and then loosely by DFT, which in a few left the potential's cell as it was.", "A label such as S1 counts that element's sites, in the structure's order.", "The formation energy is relative to bcc Cs, bcc Li, hcp Mg and orthorhombic S₈.", "The gap in r²SCAN+rVV10 is typically 20 to 30% too narrow, by our tests."], "values": {"formation_energy_eV_per_atom": -1.598, "energy_above_hull_meV_per_atom": 21, "cohesive_energy_eV_per_atom": 3.67, "band_gap_eV": 3.79, "gap_is_direct": true, "least_direct_gap_eV": 3.79, "density_g_per_cm3": 3.07, "volume_Å3_per_atom": 24.68, "magnetic_order": "none", "dimensions_of_bonding": 3, "is_polar": false, "nearest_neighbours_Å": {"Li–S": 2.41, "Mg–S": 2.44, "Cs–S": 3.52}, "neighbours": {"Cs": "7 S at 3.52 to 3.71 Å", "Li": "4 S (2 at 2.41, 1 at 2.46 and 1 at 2.53 Å) [LiS₄ tetrahedron, angles 105 to 120°]", "Mg": "4 S (1 at 2.44, 2 at 2.46 and 1 at 2.48 Å) [MgS₄ tetrahedron, angles 100 to 115°]", "S1": "3 Li (2 at 2.41 and 1 at 2.46 Å), 2 Mg at 2.44 and 2.48 Å and 2 Cs at 3.52 Å", "S2": "2 Mg at 2.46 Å, 1 Li at 2.53 Å and 5 Cs (2 at 3.62, 2 at 3.69 and 1 at 3.71 Å)"}, "shortest_distances_of_other_pairs_Å": {"Li–Li": 2.97, "Li–Mg": 2.99, "Mg–Mg": 3.16, "Cs–Li": 3.87, "Cs–Cs": 3.88}, "lowest_mixture_of_other_formulas": [{"formula": "Cs2Mg3S4", "space_group": "Ibam", "share_of_atoms": 0.45, "formation_energy_eV_per_atom": -1.639, "structure_is_by_analogy": true}, {"formula": "Li2S", "space_group": "Fm-3m", "share_of_atoms": 0.3, "formation_energy_eV_per_atom": -1.511, "structure_is_from": "the Materials Project"}, {"formula": "Cs2MgS2", "space_group": "Ibam", "share_of_atoms": 0.25, "formation_energy_eV_per_atom": -1.547, "structure_is_from": "OQMD"}], "energy_above_that_mixture_meV_per_atom": -20}, "structure": {"cell": {"a": 13.304, "b": 4.116, "c": 10.349, "beta": 119.42}, "sites": [["Cs", "4i", 0.1661, 0, 0.1302], ["Li", "4i", 0.3424, 0, 0.5586], ["Mg", "4i", 0.0296, 0, 0.6678], ["S", "4i", 0.1599, 0, 0.5642], ["S", "4i", 0.4678, 0, 0.2002]], "relaxed_in": "r²SCAN+rVV10", "before_relaxation": {"source": "a calculated one from the Alexandria database", "space_group": "C2/m", "cell": {"a": 13.48, "b": 4.16, "c": 10.511, "beta": 119.44}, "sites": [["Cs", "4i", 0.1674, 0, 0.1322], ["Li", "4i", 0.343, 0, 0.56], ["Mg", "4i", 0.0293, 0, 0.6667], ["S", "4i", 0.1596, 0, 0.5638], ["S", "4i", 0.4682, 0, 0.2027]]}}, "notes_on_the_results": {"notes": ["Through its 4 S, Li shares edges with 2 Li and 2 Mg, and corners with 2 Li (Li–S–Li 117°) and 4 Mg. Through its 4 S, Mg shares edges with 2 Li and 1 Mg, and corners with 4 Li and 2 Mg (Mg–S–Mg 114°). That count leaves out Cs.", "The crystal lies 21 meV per atom above another structure of this formula, one from OQMD in space group I-4m2. That structure has a formation energy of −1.618 eV per atom and 24.3 Å³ per atom, and is listed with 5 atoms in its primitive cell. On its own mesh of k-points, that structure's gap is 3.7 eV in r²SCAN+rVV10.", "No moments survive from a start with parallel spins.", "The band gap is direct, at Γ. The valence bands are as high at a point near k = (0.5, 0, −0.17), to within 0.01 eV. Here k is in the reciprocal axes of the conventional cell."], "on_the_method": {"known_error": "On compounds with a large volume per atom in our tests, it missed measured formation enthalpies by 0.06 eV per atom and volumes by 1.7% on average. Its competing phases and elements may have used any of our builds. Put on one zero, their energies agreed within 0.13 meV per atom in nine of ten, but about one magnetic run in fifty ended in another state."}}, "run_times": {"relaxation_and_ground_state": ["The learned potential PET-MAD, first guess at the structure, which DFT may not use (10 atoms): 16 s on 4 vCPUs (AMD EPYC).", "r²SCAN+rVV10 single point, 2 runs (10 atoms): 9 s (144 k-points) and 10 s (36 k-points, spin-polarised) on 4 vCPUs (AMD EPYC).", "r²SCAN+rVV10 relaxation (10 atoms, 36 k-points, 5 steps): 4 s on 16 vCPUs (AMD EPYC).", "r²SCAN+rVV10 single point with band energies (10 atoms, 36 k-points, bands at 90 k-points): 3 s on 16 vCPUs (AMD EPYC).", "r²SCAN+rVV10 single point with band energies (10 atoms, 36 k-points, bands at 27 k-points): 7 s on 4 vCPUs (AMD EPYC).", "Together these used 4.7 vCPU-minutes."]}}